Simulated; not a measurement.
{"formula": "LaIrSiN", "space_group": "P4/nmm", "property": "surface energy and work function", "of": {"face": "(0 0 1)", "termination": "N, with La at 0.23 Å beneath it as cut"}, "method": {"name": "r²SCAN on a slab", "program": "dft", "known_error": "In our r²SCAN tests, work functions were 0.2 eV too low on average and up to 0.7 (37 faces of 16 crystals), and five elements' mean surface energies within 21% of measurement; compounds' are untested."}, "notes": ["The surface stress is rough: in our test on one face of a metal, it went from 0.8 to 1.9 N/m with the mesh and the thickness.", "The cut breaks 24.8 La–La (3.89 Å) and 12.4 La–N (2.43 Å) bonds per nm², for the two new faces together.", "The slab is bare and stoichiometric. A learned potential (PET-OMat) chose its cut and starting positions, from which r²SCAN relaxed it. A reconstruction may have been missed, and no other thickness was tried.", "The values leave out spin–orbit coupling."], "structure": {"origin_choice": 2, "cell": {"a": 4.019, "c": 8.21}, "sites": [["La", "2c", 0.25, 0.25, 0.3385], ["Ir", "2a", 0.75, 0.25, 0], ["Si", "2c", 0.25, 0.25, 0.8469], ["N", "2c", 0.25, 0.25, 0.634]], "relaxed_in": "r²SCAN", "starting_structure": "a calculated one from the Alexandria database", "slab": {"atoms": 16, "thickness_A": 16.4, "surface_cell": {"a": 4.02, "b": 4.02, "gamma": 90.0}}}, "values": {"surface_energy_J_per_m2": 1.16, "work_function_eV": 2.24, "tensile_surface_stress_averaged_over_directions_N_per_m": 2.1, "outer_atoms_move_out_from_slab_middle_A": {"N": -0.02}}, "ground_state": {"method": "r²SCAN", "program": "dft", "energy_above_hull_meV_per_atom": 0, "magnetic_order": "none"}, "run_times": {"this_property": ["The learned potential PET-OMat, first guess at the structure, which DFT may not use (8 atoms): 11 s on 4 vCPUs (AMD EPYC).", "The learned potential PET-OMat, screening and relaxations of candidate slabs, 3 runs (at most 112 atoms): from 31 s (1 face) to 4.2 min (13 faces) on 16 vCPUs (AMD EPYC), summing to 5.7 min.", "r²SCAN relaxation in a fixed cell, 3 runs (cell with vacuum): from 42 s (16 atoms, 81 k-points, 6 steps) to 63 s (24 atoms, 36 k-points, 6 steps) on 16 vCPUs (Intel Xeon), summing to 2.7 min.", "r²SCAN single point, 3 runs (cell with vacuum): from 26 s (16 atoms, 196 k-points) to 43 s (24 atoms, 84 k-points) on 16 vCPUs (Intel Xeon), summing to 1.7 min.", "r²SCAN single point, 3 runs (8 atoms): from 37 s (1,568 k-points) to 84 s (1,512 k-points) on 4 vCPUs (Intel Xeon), summing to 3.0 min.", "Together these used 2.9 vCPU-hours.", "These runs were for 3 cuts of its faces together."]}}